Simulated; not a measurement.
{"formula": "Cu2ZnSiTe3S", "space_group": "Cm", "property": "effective masses", "method": {"name": "r²SCAN without spin–orbit coupling or phonons, as the bare bands' conductivity masses, averaged over each edge's carriers at 300 K", "program": "The DFT code and BoltzTraP2 26.3.1"}, "notes": ["A carrier's mass is the harmonic mean over directions.", "The distance to the next band is the least at one k-point, among the states within 0.1 eV of the edge.", "Spin–orbit coupling on its heavy atoms can change the masses markedly.", "Coordinates of k are in the reciprocal axes of the conventional cell.", "The remaining notes are on the crystal's structure and ground state.", "r²SCAN puts Cu's and Ag's filled d levels too high, so such a compound's gap is typically 0.6 to 1.1 eV too narrow, and can close."], "caution": "Some of these results are doubtful; see the notes after them.", "values": {"electron_mass_mₑ": 0.27, "electron_masses_by_direction_mₑ": {"at 8° from a": 0.19, "along b": 0.32, "at 8° from the normal to the ab plane": 0.35}, "electron_density_of_states_mass_mₑ": 0.27, "effective_density_of_conduction_states_at_300_K_per_cm3": 3.5e+18, "conduction_bottom_at": "zone-boundary point k = (1, 0, −0.5)", "distance_to_the_next_conduction_band_eV": 1.26, "hole_mass_mₑ": 0.42, "hole_masses_by_direction_mₑ": {"at 14° from the normal to the bc plane": 0.18, "at 14° from c": 0.82, "along b": 3.5}, "hole_density_of_states_mass_mₑ": 0.77, "effective_density_of_valence_states_at_300_K_per_cm3": 1.7e+19, "valence_top_at": "Γ", "distance_to_the_next_valence_band_eV": 0.09}, "structure": {"cell": {"a": 8.15, "b": 8.236, "c": 7.008, "beta": 124.71}, "sites": [["Cu", "4b", 0, 0.2234, 0], ["Zn", "2a", 0.4683, 0, 0.4627], ["Si", "2a", 0.0046, 0, 0.4626], ["Te", "2a", 0.6222, 0, 0.2084], ["Te", "4b", 0.12, 0.2422, 0.7334], ["S", "2a", 0.1074, 0, 0.2331]], "relaxed_in": "r²SCAN", "starting_structure": "a calculated one from the Open Quantum Materials Database"}, "ground_state": {"method": "r²SCAN", "program": "dft", "energy_above_hull_meV_per_atom": 48, "magnetic_order": "none"}, "notes_on_the_results": {"notes": ["The gap of these bands, 0.56 eV, is well under HSE06's with spin–orbit coupling, 1.01, so a light band's mass is probably too light."], "on_the_method": {"known_error": "These bands' gap is far from HSE06's, which our tests don't cover, and a light band's mass can then be off by a factor of two or more."}}, "run_times": {"this_property": ["r²SCAN single point with band energies, 2 runs (8 atoms, 128 k-points): 19 s (bands at 24 k-points) and 20 s (bands at 72 k-points) on 4 vCPUs (AMD EPYC).", "r²SCAN single point with band energies, 4 runs (8 atoms, 128 k-points): from 14 s (bands at 320 k-points) to 20 s (bands at 265 k-points) on 16 vCPUs (AMD EPYC), summing to 70 s.", "BoltzTraP2, band interpolation and Boltzmann transport (8 atoms, 4 bands, 613 irreducible k-points): 27 s on 4 vCPUs (Intel Xeon).", "Together these used 23 vCPU-minutes."]}}